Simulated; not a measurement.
{"formula": "YRhPdSn", "space_group": "F-43m", "property": "Bader charges", "method": {"name": "r²SCAN, with Bader's analysis of the density", "program": "our DFT code", "known_error": "In our tests on over 100 crystals, our DFT code's and VASP's mean charges of an element differed by 0.01 e in the median, and by about 0.3 e at most, in perchlorates, where our DFT code's match a calculation with all the electrons."}, "notes": ["A Bader charge is not an oxidation state: in a salt it's usually smaller, and in an alloy it also counts how the atoms share the space.", "Our own script averages the atoms' charges, and gives any maximum of the density on a bond between two like atoms of a non-metal or metalloid to those atoms.", "Electrons between the atoms, as in an electride, count as an atom's unless the density has a maximum there.", "The values leave out spin–orbit coupling."], "structure": {"cell": {"a": 6.682}, "sites": [["Y", "4a", 0, 0, 0], ["Rh", "4c", 0.25, 0.25, 0.25], ["Pd", "4d", 0.75, 0.75, 0.75], ["Sn", "4b", 0.5, 0.5, 0.5]], "relaxed_in": "r²SCAN", "starting_structure": "a calculated one from the Alexandria database"}, "values": {"mean_charges_e": {"Y": 1.69, "Rh": -1.03, "Pd": -0.81, "Sn": 0.16}, "mean_basin_volumes_Å3": {"Y": 13.6, "Rh": 21.1, "Pd": 19.9, "Sn": 20.0}}, "ground_state": {"method": "r²SCAN", "program": "our DFT code", "energy_above_hull_meV_per_atom": 70, "magnetic_order": "none"}, "run_times": {"this_property": ["Our DFT code, r²SCAN single point with Bader charges (4 atoms, 14×14×14 k-mesh): 15 s on 4 vCPUs (AMD EPYC)."]}}